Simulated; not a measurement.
{"series": "ZrO2 with n Ba on cation sites and n anion vacancies, in a cell of 32 formula units, as a (001) film at 0% strain", "what_changes": "the number n", "about": "These values are gathered from the members' own records, and the series may have further members that aren't given here. A pair of members is compared in the methods that have both. The methods disagree on it if two put it in opposite orders, each by more than any stated margin, and it's otherwise too close to tell if one is within that margin. Signs are counted likewise. A percentage is null where the mean size is within the margin. Agreement between methods doesn't show that they're right.", "quantities": [{"quantity": "the monoclinic (P2₁/c) phase's energy over that of the polar phase in the film's named orientation, in meV per formula unit", "methods_and_checks": ["DFT, from structures that the learned potential PET-MAD proposed. Each semilocal functional has its own relaxations, and any other method is a single point on those of r²SCAN+rVV10. A film is a bulk cell, strained from its own composition's stress-free polar phase. This phase takes its lowest orientation on that plane in r²SCAN+rVV10, while the polar one that it's set against isn't turned. The other methods mostly keep that orientation, which needn't be their lowest. The nearest checks against measurements follow, for r²SCAN+rVV10. The tetragonal phase's energy over the monoclinic's at 0 K, against the heats of that change in hot HfO2 and ZrO2: 28% too high on 2 values (mark 30%); the change is 98% off. This missed our marks. Whether the dopants with which one lab found a high remanent polarisation (Y, La, Sr, Ba, Nd, Sm and Er) favour polar over monoclinic HfO2, at 6.25%, more than those with a low one (Al, Ga, In, Mg, Co and Ni): 42 of 42 pairs go the right way. This met our marks. The order within either group wasn't tested. Which way HfO2's phases move with more Y, Sr, Ba, Mg or Ce, against experiment: 5 of 6 go the right way. This met our marks. The wrong one is Mg's."], "members": [{"member": "n = 0 (Zr32O64)", "r²SCAN+rVV10": -30.3, "r²SCAN": -43.7, "PBEsol": -47.5, "LDA": -35.6, "HSE06": -52.7, "RPA@r²SCAN": -34.1}, {"member": "n = 1 (Zr31BaO63)", "r²SCAN+rVV10": -17.1, "r²SCAN": -29.4, "PBEsol": -32.6, "LDA": -21.0, "HSE06": -38.3}, {"member": "n = 2 (Zr30Ba2O62)", "r²SCAN": -19.7, "PBEsol": -22.5, "LDA": -11.9, "HSE06": -27.5}]}, {"quantity": "the tetragonal (P4₂/nmc) phase's energy over that of the polar phase in the film's named orientation, in meV per formula unit", "methods_and_checks": ["DFT, from structures that the learned potential PET-MAD proposed. Each semilocal functional has its own relaxations, and any other method is a single point on those of r²SCAN+rVV10. A film is a bulk cell, strained from its own composition's stress-free polar phase. This phase takes its lowest orientation on that plane in r²SCAN+rVV10, while the polar one that it's set against isn't turned. The other methods mostly keep that orientation, which needn't be their lowest. The nearest checks against measurements follow, for r²SCAN+rVV10. The tetragonal phase's energy over the monoclinic's at 0 K, against the heats of that change in hot HfO2 and ZrO2: 28% too high on 2 values (mark 30%); the change is 98% off. This missed our marks. Whether the dopants with which one lab found a high remanent polarisation (Y, La, Sr, Ba, Nd, Sm and Er) favour polar over monoclinic HfO2, at 6.25%, more than those with a low one (Al, Ga, In, Mg, Co and Ni): 42 of 42 pairs go the right way. This met our marks. The order within either group wasn't tested. Which way HfO2's phases move with more Y, Sr, Ba, Mg or Ce, against experiment: 5 of 6 go the right way. This met our marks. The wrong one is Mg's."], "members": [{"member": "n = 0 (Zr32O64)", "r²SCAN+rVV10": 32.5, "r²SCAN": 34.5, "PBEsol": 32.9, "LDA": 22.7, "HSE06": 37.0, "RPA@r²SCAN": 35.2}, {"member": "n = 1 (Zr31BaO63)", "note": "Its own record lists a doubt. Of the Hf and Zr that could have eight bonds in the tetragonal cell, fewer keep them in r²SCAN (44%) and PBEsol (41%) than in r²SCAN+rVV10 (88%). So that cell has distorted there, and part of the difference between the functionals is one of structure.", "r²SCAN+rVV10": 33.4, "PBEsol": 27.9, "LDA": 23.7, "HSE06": 33.6}, {"member": "n = 2 (Zr30Ba2O62)", "note": "Its own record lists a doubt. The cell that is listed as tetragonal is so only on average. It has distorted with the cell's own period, and only 31% of the Hf and Zr that could have eight bonds keep them. An undistorted tetragonal phase would lie higher. In LDA, the tetragonal phase distorted past our own limits for counting it as that phase.", "r²SCAN": 35.6, "PBEsol": 25.5, "HSE06": 33.4}]}, {"quantity": "the best-oriented polar phase's energy over that of the polar phase in the film's named orientation, in meV per formula unit", "methods_and_checks": ["DFT, from structures that the learned potential PET-MAD proposed. Each semilocal functional has its own relaxations, and any other method is a single point on those of r²SCAN+rVV10. A film is a bulk cell, strained from its own composition's stress-free polar phase. This phase takes its lowest orientation on that plane in r²SCAN+rVV10, while the polar one that it's set against isn't turned. The other methods mostly keep that orientation, which needn't be their lowest. The nearest checks against measurements follow, for r²SCAN+rVV10. The tetragonal phase's energy over the monoclinic's at 0 K, against the heats of that change in hot HfO2 and ZrO2: 28% too high on 2 values (mark 30%); the change is 98% off. This missed our marks. Whether the dopants with which one lab found a high remanent polarisation (Y, La, Sr, Ba, Nd, Sm and Er) favour polar over monoclinic HfO2, at 6.25%, more than those with a low one (Al, Ga, In, Mg, Co and Ni): 42 of 42 pairs go the right way. This met our marks. The order within either group wasn't tested. Which way HfO2's phases move with more Y, Sr, Ba, Mg or Ce, against experiment: 5 of 6 go the right way. This met our marks. The wrong one is Mg's."], "members": [{"member": "n = 0 (Zr32O64)", "r²SCAN+rVV10": 0.0, "r²SCAN": 0.0, "PBEsol": 0.0, "LDA": 0.0, "HSE06": 0.0, "RPA@r²SCAN": 0.0}, {"member": "n = 1 (Zr31BaO63)", "r²SCAN+rVV10": 0.0, "r²SCAN": 0.0, "PBEsol": 0.0, "LDA": 0.0, "HSE06": 0.0}, {"member": "n = 2 (Zr30Ba2O62)", "r²SCAN+rVV10": 0.0, "r²SCAN": 0.0, "PBEsol": 0.0, "LDA": 0.0, "HSE06": 0.0}], "agreement": {"margin": 2.0, "all methods": {"on_each_member's_sign": {"agree": 0, "disagree": 0, "too_close_to_tell": 3}, "on_each_pair's_order": {"agree": 0, "disagree": 0, "too_close_to_tell": 3}}, "r²SCAN against r²SCAN+rVV10": {"on_each_member's_sign": {"agree": 0, "disagree": 0, "too_close_to_tell": 3}, "on_each_pair's_order": {"agree": 0, "disagree": 0, "too_close_to_tell": 3}, "mean_difference": 0.0, "mean_absolute_difference_as_percent_of_the_mean_size": null, "mean_absolute_difference_in_changes_between_members_as_percent_of_their_mean_size": null}, "PBEsol against r²SCAN+rVV10": {"on_each_member's_sign": {"agree": 0, "disagree": 0, "too_close_to_tell": 3}, "on_each_pair's_order": {"agree": 0, "disagree": 0, "too_close_to_tell": 3}, "mean_difference": 0.0, "mean_absolute_difference_as_percent_of_the_mean_size": null, "mean_absolute_difference_in_changes_between_members_as_percent_of_their_mean_size": null}, "LDA against r²SCAN+rVV10": {"on_each_member's_sign": {"agree": 0, "disagree": 0, "too_close_to_tell": 3}, "on_each_pair's_order": {"agree": 0, "disagree": 0, "too_close_to_tell": 3}, "mean_difference": 0.0, "mean_absolute_difference_as_percent_of_the_mean_size": null, "mean_absolute_difference_in_changes_between_members_as_percent_of_their_mean_size": null}, "HSE06 against r²SCAN+rVV10": {"on_each_member's_sign": {"agree": 0, "disagree": 0, "too_close_to_tell": 3}, "on_each_pair's_order": {"agree": 0, "disagree": 0, "too_close_to_tell": 3}, "mean_difference": 0.0, "mean_absolute_difference_as_percent_of_the_mean_size": null, "mean_absolute_difference_in_changes_between_members_as_percent_of_their_mean_size": null}}}, {"quantity": "the polar phase's gap, in eV", "methods_and_checks": ["DFT, from structures that the learned potential PET-MAD proposed. Each semilocal functional has its own relaxations, and any other method is a single point on those of r²SCAN+rVV10. A film is a bulk cell, strained from its own composition's stress-free polar phase. The gap counts a defect's level. The nearest checks against measurements follow. The HSE06 gap, against a film of Hf0.5Zr0.5O2: 6% too high on 1 value (mark 10%). This met our marks."], "members": [{"member": "n = 0 (Zr32O64)", "r²SCAN+rVV10": 4.4, "r²SCAN": 4.4, "PBEsol": 3.87, "LDA": 3.9, "HSE06": 5.52, "G₀W₀@r²SCAN": 5.76}, {"member": "n = 1 (Zr31BaO63)", "r²SCAN+rVV10": 4.22, "r²SCAN": 4.22, "PBEsol": 3.7, "LDA": 3.7, "HSE06": 5.29}, {"member": "n = 2 (Zr30Ba2O62)", "r²SCAN+rVV10": 4.15, "r²SCAN": 4.18, "PBEsol": 3.64, "LDA": 3.62, "HSE06": 5.21}], "agreement": {"margin": 0.03, "all methods": {"on_each_member's_sign": {"agree": 3, "disagree": 0}, "on_each_pair's_order": {"agree": 3, "disagree": 0}}, "r²SCAN against r²SCAN+rVV10": {"on_each_member's_sign": {"agree": 3, "disagree": 0}, "on_each_pair's_order": {"agree": 3, "disagree": 0}, "mean_difference": 0.01, "mean_absolute_difference_as_percent_of_the_mean_size": 0.2, "mean_absolute_difference_in_changes_between_members_as_percent_of_their_mean_size": 12.0}, "PBEsol against r²SCAN+rVV10": {"on_each_member's_sign": {"agree": 3, "disagree": 0}, "on_each_pair's_order": {"agree": 3, "disagree": 0}, "mean_difference": -0.52, "mean_absolute_difference_as_percent_of_the_mean_size": 12.2, "mean_absolute_difference_in_changes_between_members_as_percent_of_their_mean_size": 8.0}, "LDA against r²SCAN+rVV10": {"on_each_member's_sign": {"agree": 3, "disagree": 0}, "on_each_pair's_order": {"agree": 3, "disagree": 0}, "mean_difference": -0.517, "mean_absolute_difference_as_percent_of_the_mean_size": 12.1, "mean_absolute_difference_in_changes_between_members_as_percent_of_their_mean_size": 12.0}, "HSE06 against r²SCAN+rVV10": {"on_each_member's_sign": {"agree": 3, "disagree": 0}, "on_each_pair's_order": {"agree": 3, "disagree": 0}, "mean_difference": 1.08, "mean_absolute_difference_as_percent_of_the_mean_size": 25.5, "mean_absolute_difference_in_changes_between_members_as_percent_of_their_mean_size": 24.0}}}, {"quantity": "the barrier to uniform reversal across the cation planes, in meV per formula unit", "methods_and_checks": ["DFT, from structures that the learned potential PET-MAD proposed. Each semilocal functional has its own relaxations, and any other method is a single point on those of r²SCAN+rVV10. A film is a bulk cell, strained from its own composition's stress-free polar phase. A barrier is its top over the starting state, so it leaves out the larger climb from any lower structure on the way. Barriers have no measured values. The nearest checks against measurements follow, for r²SCAN+rVV10. The steepest slope of a uniform reversal's energy against its polarisation, on the route where it's least, against the coercive fields along c of (111) HfO2 films with Ce, Y or Zr: 7.7 times as large on 5 values (mark 50%). This missed our marks. Films switch by nuclei and moving walls."], "members": [{"member": "n = 0 (Zr32O64)", "r²SCAN+rVV10": 131.6, "r²SCAN": 145.5, "PBEsol": 137.2, "LDA": 133.0, "HSE06": 166.8, "RPA@r²SCAN": 146.4}, {"member": "n = 1 (Zr31BaO63)", "r²SCAN+rVV10": 128.0, "r²SCAN": 139.5, "PBEsol": 131.7, "LDA": 129.3, "HSE06": 158.2}, {"member": "n = 2 (Zr30Ba2O62)", "r²SCAN+rVV10": 115.5, "r²SCAN": 124.5, "PBEsol": 117.4, "LDA": 116.7, "HSE06": 138.9}], "agreement": {"margin": 2.0, "all methods": {"on_each_member's_sign": {"agree": 3, "disagree": 0}, "on_each_pair's_order": {"agree": 3, "disagree": 0}}, "r²SCAN against r²SCAN+rVV10": {"on_each_member's_sign": {"agree": 3, "disagree": 0}, "on_each_pair's_order": {"agree": 3, "disagree": 0}, "mean_difference": 11.5, "mean_absolute_difference_as_percent_of_the_mean_size": 9.2, "mean_absolute_difference_in_changes_between_members_as_percent_of_their_mean_size": 30.4}, "PBEsol against r²SCAN+rVV10": {"on_each_member's_sign": {"agree": 3, "disagree": 0}, "on_each_pair's_order": {"agree": 3, "disagree": 0}, "mean_difference": 3.73, "mean_absolute_difference_as_percent_of_the_mean_size": 3.0, "mean_absolute_difference_in_changes_between_members_as_percent_of_their_mean_size": 23.0}, "LDA against r²SCAN+rVV10": {"on_each_member's_sign": {"agree": 3, "disagree": 0}, "on_each_pair's_order": {"agree": 3, "disagree": 0}, "mean_difference": 1.3, "mean_absolute_difference_as_percent_of_the_mean_size": 1.0, "mean_absolute_difference_in_changes_between_members_as_percent_of_their_mean_size": 1.2}, "HSE06 against r²SCAN+rVV10": {"on_each_member's_sign": {"agree": 3, "disagree": 0}, "on_each_pair's_order": {"agree": 3, "disagree": 0}, "mean_difference": 29.6, "mean_absolute_difference_as_percent_of_the_mean_size": 23.7, "mean_absolute_difference_in_changes_between_members_as_percent_of_their_mean_size": 73.3}}}, {"quantity": "the barrier on the lowest free path found, in meV per formula unit", "methods_and_checks": ["DFT, from structures that the learned potential PET-MAD proposed. Each semilocal functional has its own relaxations, and any other method is a single point on those of r²SCAN+rVV10. A film is a bulk cell, strained from its own composition's stress-free polar phase. A barrier is its top over the starting state, so it leaves out the larger climb from any lower structure on the way. On a free path the rows of atoms needn't reverse in step, so its barrier depends on the cell's size. The main method is r²SCAN+rVV10. The other methods have only the saddle that is highest in the main one. Barriers have no measured values. The nearest checks against measurements follow, for r²SCAN+rVV10. The steepest slope of a uniform reversal's energy against its polarisation, on the route where it's least, against the coercive fields along c of (111) HfO2 films with Ce, Y or Zr: 7.7 times as large on 5 values (mark 50%). This missed our marks. Films switch by nuclei and moving walls."], "members": [{"member": "n = 0 (Zr32O64)", "r²SCAN+rVV10": 33.6, "r²SCAN": 34.6, "PBEsol": 30.7, "LDA": 32.9, "HSE06": 37.9}, {"member": "n = 1 (Zr31BaO63)", "note": "Not every route had a reversed state to search towards.", "r²SCAN+rVV10": 35.5, "r²SCAN": 35.4, "PBEsol": 31.9, "LDA": 34.8, "HSE06": 37.8}, {"member": "n = 2 (Zr30Ba2O62)", "note": "Not every route had a reversed state to search towards.", "r²SCAN+rVV10": 23.0, "r²SCAN": 28.5, "PBEsol": 24.8, "LDA": 22.9, "HSE06": 33.5}], "agreement": {"margin": 2.0, "all methods": {"on_each_member's_sign": {"agree": 3, "disagree": 0}, "on_each_pair's_order": {"agree": 2, "disagree": 0, "too_close_to_tell": 1}}, "r²SCAN against r²SCAN+rVV10": {"on_each_member's_sign": {"agree": 3, "disagree": 0}, "on_each_pair's_order": {"agree": 2, "disagree": 0, "too_close_to_tell": 1}, "mean_difference": 2.13, "mean_absolute_difference_as_percent_of_the_mean_size": 7.2, "mean_absolute_difference_in_changes_between_members_as_percent_of_their_mean_size": 44.8}, "PBEsol against r²SCAN+rVV10": {"on_each_member's_sign": {"agree": 3, "disagree": 0}, "on_each_pair's_order": {"agree": 2, "disagree": 0, "too_close_to_tell": 1}, "mean_difference": -1.57, "mean_absolute_difference_in_changes_between_members_as_percent_of_their_mean_size": 43.2}, "LDA against r²SCAN+rVV10": {"on_each_member's_sign": {"agree": 3, "disagree": 0}, "on_each_pair's_order": {"agree": 2, "disagree": 0, "too_close_to_tell": 1}, "mean_difference": -0.5, "mean_absolute_difference_as_percent_of_the_mean_size": 1.6, "mean_absolute_difference_in_changes_between_members_as_percent_of_their_mean_size": 4.8}, "HSE06 against r²SCAN+rVV10": {"on_each_member's_sign": {"agree": 3, "disagree": 0}, "on_each_pair's_order": {"agree": 2, "disagree": 0, "too_close_to_tell": 1}, "mean_difference": 5.7, "mean_absolute_difference_as_percent_of_the_mean_size": 18.6, "mean_absolute_difference_in_changes_between_members_as_percent_of_their_mean_size": 65.6}}}, {"quantity": "the polarisation that reverses across the cation planes, in μC/cm²", "methods_and_checks": ["DFT, from structures that the learned potential PET-MAD proposed. Each semilocal functional has its own relaxations, and any other method is a single point on those of r²SCAN+rVV10. A film is a bulk cell, strained from its own composition's stress-free polar phase. The nearest checks against measurements follow, for r²SCAN+rVV10. The polarisation by the tetragonal route, against spontaneous ones inferred from Y-doped HfO2 films: 12% off on 3 values (mark 20%). This met our marks. That polarisation, against √3 times the remanent one of (111) HfO2 films with Ce, Y or Zr: 2.1 times as large on 5 values (mark 20%); the changes are 46% off; 2 of 2 go the right way. This missed our marks. A remanent value counts only the part of a film that is polar and switches."], "members": [{"member": "n = 0 (Zr32O64)", "r²SCAN+rVV10": 66.4, "r²SCAN": 67.8, "PBEsol": 66.2, "LDA": 66.1}, {"member": "n = 1 (Zr31BaO63)", "r²SCAN+rVV10": 63.3, "r²SCAN": 64.8, "PBEsol": 63.4, "LDA": 63.2}, {"member": "n = 2 (Zr30Ba2O62)", "r²SCAN+rVV10": 59.7, "r²SCAN": 61.5, "PBEsol": 60.3, "LDA": 59.8}], "agreement": {"margin": 0.3, "all methods": {"on_each_member's_sign": {"agree": 3, "disagree": 0}, "on_each_pair's_order": {"agree": 3, "disagree": 0}}, "r²SCAN against r²SCAN+rVV10": {"on_each_member's_sign": {"agree": 3, "disagree": 0}, "on_each_pair's_order": {"agree": 3, "disagree": 0}, "mean_difference": 1.57, "mean_absolute_difference_as_percent_of_the_mean_size": 2.5, "mean_absolute_difference_in_changes_between_members_as_percent_of_their_mean_size": 6.0}, "PBEsol against r²SCAN+rVV10": {"on_each_member's_sign": {"agree": 3, "disagree": 0}, "on_each_pair's_order": {"agree": 3, "disagree": 0}, "mean_difference": 0.167, "mean_absolute_difference_as_percent_of_the_mean_size": 0.5, "mean_absolute_difference_in_changes_between_members_as_percent_of_their_mean_size": 11.9}, "LDA against r²SCAN+rVV10": {"on_each_member's_sign": {"agree": 3, "disagree": 0}, "on_each_pair's_order": {"agree": 3, "disagree": 0}, "mean_difference": -0.1, "mean_absolute_difference_as_percent_of_the_mean_size": 0.3, "mean_absolute_difference_in_changes_between_members_as_percent_of_their_mean_size": 6.0}}}]}